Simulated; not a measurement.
{"formula": "Mn2Ru", "space_group": "Fd-3m", "property": "magnetic ground state among collinear orders", "method": {"name": "r²SCAN", "program": "dft", "known_error": "On metals of V to Ni other than oxides and halides in our tests, it told rightly whether a magnet has a net moment or is an antiferromagnet in 82 of 96, made strong magnets' net moments 14% too large on average, and gave moments to 13 of 22 that have no magnetic order. Its competing phases and elements may have used any of our builds. Put on one zero, their energies agreed within 0.13 meV per atom in nine of ten, but about one magnetic run in fifty ended in another state."}, "notes": ["The moments are spins alone, and a site's is that within a sphere whose radius is about 0.4 of its atom's shortest bond.", "Plain r²SCAN's moments in the antiferromagnetic metals that we tested were about right where the measured ones are large, but 1 to 2 μB too high where those are about 2 μB or less. Plain r²SCAN also gives moments, small or large, to many metals that have no magnetic order.", "r²SCAN's large moments on Mn made several metals' volumes over 5% too large in our tests."], "caution": "Some of these results are doubtful; see the notes after them.", "values": {"magnetic_order": "antiferromagnetic", "kind_of_order_is_decided_in_this_method": true, "net_moment_μB_per_formula_unit": 0.0, "site_moments_μB": {"Mn": [3.07, -3.07]}, "list_of_orders": [{"order": "the ground state's order (spins opposed in 2/3 of the Mn–Mn pairs at 2.41 Å and 1/3 at 4.18 Å)", "energy_meV_per_magnetic_atom": -330}, {"order": "spins opposed in 2/3 of the Mn–Mn pairs at 2.41 Å and 2/3 at 4.18 Å", "energy_meV_per_magnetic_atom": -285}, {"order": "spins opposed in 1/3 of the Mn–Mn pairs at 2.41 Å, 1/3 of the Mn–Ru pairs at 2.83 Å and 2/3 of the Mn–Mn pairs at 4.18 Å", "energy_meV_per_magnetic_atom": -155}, {"order": "Mn opposed to Ru (spins opposed in none of the Mn–Mn pairs at 2.41 Å, all of the Mn–Ru pairs at 2.83 Å and none of the Mn–Mn pairs at 4.18 Å) (2.0 μB on Mn and 1.0 μB on Ru)", "energy_meV_per_magnetic_atom": 0}]}, "structure": {"origin_choice": 2, "cell": {"a": 6.821}, "sites": [["Mn", "16c", 0, 0, 0], ["Ru", "8b", 0.375, 0.375, 0.375]], "relaxed_in": "r²SCAN", "starting_structure": "a calculated one from the Open Quantum Materials Database"}, "ground_state": {"method": "r²SCAN", "program": "dft", "energy_above_hull_meV_per_atom": 294}, "notes_on_the_results": {"notes": ["By their coarse meshes of k-points, the list's energies can be several meV off.", "Another structure of this formula, one from OQMD in space group P6_3/mmc, lies 72 meV per atom below the crystal.", "Spins are opposed in 2/3 of the Mn–Mn pairs at 2.41 Å.", "This is the lowest state found from 27 collinear starts. The list's distances and energies, per Mn, are from rougher runs with fewer k-points, on one structure close to the final one. With the two compared states relaxed and with the full k-points, this state lies 215 meV per Mn below the state that parallel spins led to. Some spins of a parallel start turned over by themselves, so there is no relaxed parallel state to compare with. The list leaves out further states, from −152 up.", "In its magnetic order, a distortion strains the crystal by up to 0.6% and shifts atoms by up to 0.06 Å, which is averaged out in the structure that is given."]}}